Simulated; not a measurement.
{"formula": "La12ScCo7", "space_group": "R-3", "property": "plasma frequency and Fermi velocity", "method": {"name": "r²SCAN", "program": "The DFT code and BoltzTraP2 26.3.1", "known_error": "In our tests on 28 metals, its plasma frequencies missed the measured ones by 13% in the median and were mostly too high, most of all in the magnets Fe and FeSn, at 1.7 and 2.6 times the measured."}, "notes": ["BoltzTraP2 interpolated the bands from 1483 irreducible k-points. The sums over the Fermi surface are at 300 K, without spin–orbit coupling. The plasma frequency is Drude's, unscreened. All electrons are taken to have one mean free path λ, which isn't calculated. Correlations that make electrons heavier are left out.", "The remaining notes are on the crystal's structure and ground state.", "r²SCAN puts the magnetic metals Cr, Fe and Co too low in energy beside many of their compounds, so one that has been made can seem unstable, most of all where that element is among its competing phases."], "values": {"plasma_frequency_eV": 1.61, "rms_fermi_velocity_1e5_m_per_s": 1.76, "resistivity_times_mean_free_path_1e-16_ohm_m2": 36.6, "lowest_plasma_frequency_eV": 1.54, "highest_plasma_frequency_eV": 1.64, "resistivity_times_mean_free_path_along_best_axis_1e-16_ohm_m2": 34.9, "resistivity_times_mean_free_path_along_worst_axis_1e-16_ohm_m2": 40.4}, "structure": {"cell": {"a": 14.67, "c": 9.005}, "sites": [["La", "18f", -0.007, 0.4284, 0.3371], ["La", "18f", 0.0497, 0.1644, 0.2964], ["Sc", "3a", 0, 0, 0], ["Co", "3b", 0, 0, 0.5], ["Co", "18f", 0.0513, 0.1839, 0.9036]], "relaxed_in": "r²SCAN", "starting_structure": "a calculated one from the Alexandria database"}, "ground_state": {"method": "r²SCAN", "program": "dft", "energy_above_hull_meV_per_atom": 122, "magnetic_order": "none"}, "notes_on_the_results": {"notes": ["The plasma frequency is 1.64 eV in the ab plane and 1.54 along c, with a root mean square of 1.61. On their own k-mesh, these sums have 0.89 states per eV and atom at the Fermi level.", "The resistivity times λ is 34.9 × 10⁻¹⁶ Ω m² in the ab plane and 40.4 along c, with a harmonic mean of 36.6."]}, "run_times": {"this_property": ["r²SCAN single point with band energies, 11 runs (20 atoms, 5×5×5 k-mesh): from 27 s (bands at 30 k-points) to 3.2 min (bands at 320 k-points) on 16 vCPUs, summing to 19 min.", "BoltzTraP2, band interpolation and Boltzmann transport, 5 runs (20 atoms): from 2 s (11 bands, 30 irreducible k-points) to 14 s (12 bands, 1,483 irreducible k-points) on 4 vCPUs (AMD EPYC), summing to 25 s.", "Together these used 5.0 vCPU-hours."]}}